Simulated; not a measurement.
{"formula": "LaAg3P2S8", "space_group": "C2/c", "property": "point defect", "of": {"defect": "S vacancy", "site": ["S", "8f", 0.1256, 0.0516, 0.0173]}, "method": {"name": "r²SCAN supercell at one k-point, searched from several starting structures in PBEsol, corrected for its size, and set against HSE06's band edges", "program": "VASP 6.6.1, with our DFT code for the band edges and the permittivity, and pydefect 0.10.1 for the correction", "known_error": "Seven anion vacancies' levels were 0.6 eV from measured ones on average; formation energies were 0.5 eV off for Schottky and Frenkel pairs, nearly all in halides, and a like calculation of neutral oxygen vacancies was 0.8 eV off."}, "notes": ["The remaining notes are on the crystal's structure and ground state.", "r²SCAN puts Cu's and Ag's filled d levels too high, so such a compound's gap is typically 0.6 to 1.1 eV too narrow, and can close."], "caution": "Some of these results are doubtful; see the notes after them.", "structure": {"cell": {"a": 16.995, "b": 9.477, "c": 9.63, "beta": 123.26}, "sites": [["Ag", "4e", 0, 0.0688, 0.25], ["Ag", "8f", 0.1488, 0.1105, 0.7663], ["La", "4e", 0, 0.4631, 0.25], ["P", "8f", 0.1003, 0.2504, 0.0679], ["S", "8f", 0.0402, 0.3131, 0.5756], ["S", "8f", 0.1256, 0.0516, 0.0173], ["S", "8f", 0.1391, 0.2494, 0.3094], ["S", "8f", 0.172, 0.3988, 0.0269]], "relaxed_in": "r²SCAN", "starting_structure": "a guess, made by putting other elements into another crystal's structure, and relaxing or resizing it with learned potentials"}, "values": {"host_band_gap_eV": 3.04, "stable_charges": [2, 1, 0], "further_charges_may_be_stable": true, "transition_levels": [{"charges": "+2/+1", "above_valence_band_eV": 0.33, "below_conduction_band_eV": 2.71}, {"charges": "+1/0", "above_valence_band_eV": 0.35, "below_conduction_band_eV": 2.69}], "formation_energy_with_fermi_level_at_valence_band_top_eV": {"+2": 0.14, "+1": 0.47, "0": 0.82}, "formation_energy_with_fermi_level_in_mid_gap_eV": 0.82, "growth_for_these_energies": {"favours_the_defect": "most", "chemical_potentials_from_elements_at_0_K_eV": {"S": -0.51}, "in_equilibrium_with": ["the phases into which the crystal would decompose, in its place", "elemental Ag", "solid Ag₃PS₄ from the Materials Project", "solid Ag₃P₁₁ from the Materials Project"]}, "opposite_growth": {"chemical_potentials_from_elements_at_0_K_eV": {"S": 0.0}, "in_equilibrium_with": ["the phases into which the crystal would decompose, in its place", "elemental S"], "adds_to_formation_energy_eV": 0.51}, "unpaired_electrons": {"+2": 0, "+1": 1, "0": 0}}, "ground_state": {"method": "r²SCAN", "program": "our DFT code", "energy_above_hull_meV_per_atom": 12, "magnetic_order": "none"}, "notes_on_the_results": {"notes": ["Charges from +2 to −2 were calculated, in a supercell of 56 atoms whose images lie 9.5 Å apart. There, at one mean-value k-point, away from Γ, VASP relaxed 17 defect structures with PBEsol, and then, with r²SCAN, the best at each charge that the defect held. A relaxation stops, often at its first step in the second functional, once it is predicted to gain under 4 meV more in the first or 8 meV in the second, and that gain is counted. One that runs out of steps may have up to 50 meV left. The size correction (after Kumagai and Oba) uses a static permittivity of 7.1 to 12.4 by axis. Of three sites it is on the one that is lowest at a charge of +2, by 0.11 and 0.42 eV in PBEsol. Its other charges were started only there, and on another site its levels may differ. Of the four sites that S has, only three were calculated.", "Aligned by the mean electrostatic potential, HSE06's valence-band top lies 0.47 eV below r²SCAN's, and its conduction-band bottom 0.27 eV above r²SCAN's, whose gap is 2.30 eV with the supercell's settings. Unless it is said below, a deep level stays put while those edges move, so its depth changes by that edge's shift.", "At a charge of +2, its nearest P (at first 2.05 Å away) moves about 0.5 Å outwards. At a charge of +1, with one unpaired electron and 89% of the atoms' spin on one P and three S, its nearest P (at first 2.05 Å away) moves about 0.1 Å outwards. At a charge of 0, one Ag atom nearby moves 1.2 Å towards the site, and then has 1 P at 2.52 Å, 2 S at 2.61 to 2.73 Å and 2 Ag at 2.90 to 3.06 Å, while one other Ag atom moves 0.7 Å away from the site. At a charge of −2, one Ag atom nearby moves 1.7 Å towards the site, and then has 2 S at 2.59 to 2.63 Å, 2 Ag at 2.65 to 2.82 Å and 1 P at 3.03 Å, while 2 other Ag atoms move 0.9 Å.", "These energies put the crystal 12 meV per atom above its competing phases of other formulas, which is within the functional's error, so it is taken as level with them, which narrows the chemical potentials' range or fixes them.", "The following capture's numbers are only for information, and aren't settled, since the energy of one of its two charges isn't. At a charge of −2 the defect can capture a hole from the valence-band top, which frees 2.40 eV. The atoms then move, by 9.5 amu^½ Å in mass-weighted distance, and give 0.43 eV to phonons, so the emission peaks at 1.97 eV. Of that relaxation, 0.13 eV is the correction for the cell's size, mostly for the ions' polarisation beyond it. The motion and its forces are only those within the cell. By the forces that set off that motion, the phonons' mean energy is 22 meV, and so the Huang–Rhys factor is 20. That makes the band 0.23 eV wide at half its height in the cold, and 0.36 eV at 300 K. The two states' parabolas cross 2.3 eV up, which is the classical barrier to capture without light. Any error in HSE06's gap passes into these energies. This capture is at the level (−1/−2), 2.40 eV above the valence-band top and 0.64 eV below the conduction-band bottom. That isn't among the levels above, since the state at a charge of −1 misses being stable by 0.28 eV where it comes nearest. In that state, with one unpaired electron and 68% of the atoms' spin on three Ag, one P and one S, one Ag atom nearby moves 1.2 Å towards the site, and then has 3 S at 2.53 to 3.02 Å, 1 Ag at 2.71 Å and 1 P at 3.07 Å, while 3 other Ag atoms move 0.7 to 0.9 Å.", "Much of the conduction-band bottom lies on La, whose 4f levels r²SCAN misplaces, so the defect's levels are less sure than usual.", "At a charge of −2, but for the move of the conduction-band bottom to HSE06's, electrons are bound hardly more deeply than in the perfect crystal, if at all, and may lie on the host. So that charge isn't counted. A separate search, for the crystal's doping limits, found this defect lower, with a formation energy at the valence-band top of 5.62 eV at a charge of −2, though perhaps on another site. So a stable charge or a level may be missing or wrong here. Whether a charge more negative than 0 is stable isn't known, since that turns on an energy that this method can't give.", "These numbers aren't settled, and are only for information. With the Fermi level at the valence-band top, the formation energy came out at 3.79 eV at a charge of −1 and 6.20 eV at −2. Counted from the valence-band top, the runs put the level (0/−2) at 2.69 eV.", "The level (+2/+1) lies inside r²SCAN's own valence band, and would leave the gap if it moved with that edge to HSE06's. The level (+1/0) lies inside r²SCAN's own valence band, and would leave the gap if it moved with that edge to HSE06's. The charge +1 is stable by only 0.01 eV, which is within this method's error, so it may not be stable at all. Only the nearest neighbours are listed, so longer bonds may be left out. HSE06 often makes so wide a gap too narrow, by a few tenths of an eV or, in the widest, by over 2 eV, so levels may lie further from one edge or both than is given, and one just inside the true gap may be missed. The edges' error also passes into the formation energies of charged states, and of those with a shallow or localised carrier."]}, "run_times": {"this_property": ["Our DFT code, r²SCAN single point (28 atoms, 16 k-points): 10 s on 4 vCPUs (AMD EPYC).", "Our DFT code, HSE06 single point with band energies (28 atoms, 16 k-points, bands at 4 k-points): 3.6 min on 32 vCPUs (Intel Xeon).", "Our DFT code, r²SCAN single point with band energies (28 atoms, 3×3×3 k-mesh, bands at 4 k-points): 15 s on 16 vCPUs (Intel Xeon).", "Our DFT code, r²SCAN DFPT Γ-point phonons, permittivity and Born charges with their ground state (28 atoms, 3×3×3 k-mesh, further k-points of its own for the field's response): 4.0 min on 16 vCPUs (Intel Xeon).", "pydefect, finite-size charge corrections, 19 runs: 2 to 4 s each on 4 vCPUs, summing to 47 s.", "Its runs, timed or not, include those on the perfect crystal, and any on an element, but not those behind its hull of competing phases."]}}